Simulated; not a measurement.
{"property": "core-level binding energies and their shifts (XPS)", "surface": "bare RuAl(110)", "species": "SiH2(NMe2)2 (bis(dimethylamino)silane), after a reaction on the surface. It is split into C4H12N2Si (bonded to the surface's Al and Ru) and 2 × H (bonded to the surface's Ru). Within the adsorbate 2 Si–H bonds opened.", "structure_from": "r²SCAN+rVV10 in our DFT code relaxed it, after a search with a learned potential. That search was for the whole adsorbate and met this product on the way, so other products may lie lower, and the barrier to it wasn't calculated. In that functional it lies at -4.06 eV from the clean slab and the free adsorbate.", "series": ["Core levels of the products of the adsorption of the dimethylaminosilanes on bare RuAl(110), changing the number of amino groups", "Core levels of the products of the adsorption of the disubstituted silanes, SiH2X2, on bare RuAl(110), changing the group X", "Core levels of the products of the adsorption of SiH2(NMe2)2 on bare silicides and aluminides, changing the compound"], "slab": "The slab was cut from the bulk crystal, with 4 atomic layers. The lowest 2 are held at the bulk's places. Here its cell has 32 Ru, 32 Al, Si, 14 H, 4 C and 2 N in all, on 1.00 nm², which makes 1.00 of the added species per nm².", "definition": "A binding energy is the energy that takes one electron out of that atom's core shell, with the other electrons relaxed and the nuclei held, as in the main line of an X-ray photoelectron spectrum (XPS). It counts from the Fermi level. For a shift from a gas, the clean face's work function is added. A shift is this line less the other, so that a positive one is a higher binding energy. Its initial-state part is the change in the depth of the shell's Kohn–Sham level without a hole, and its final-state part is the rest, which is negative where the hole is better screened. Satellites, multiplets and vibrations are left out.", "method": "Plane-wave PAW DFT in VASP 6.6.1, in r²SCAN, RPBE and PBEsol, all on that one structure, with a cutoff of 450 eV, real-space projectors, Gaussian smearing of 0.15 eV, a Γ-centred 3×3 mesh, and the Coulomb kernel cut off across the vacuum. The PAW files are Ru, Al_GW, Si_GW, H, C and N_GW. Each energy is the difference of two self-consistent total energies, with and without the hole (ΔSCF). The hole is spherical and has no spin, and the rest of the core is frozen. The runs have no spin. The electron goes to the Fermi level. Our own classical correction, for a charge and its mirror image with the calculated dipole, takes out the repulsion of the hole's periodic images. Charges are Bader's, from critic2, and count the hole's own. They're only a rough guide to a shift, since a hole makes its atom's basin swell, and the border between two atoms of one element moves easily. So a species' gain of Bader electrons overstates what the hole draws from the slab, most of all where its atom is bonded to the surface. A bond here is a distance within about 0.4 Å of the sum of two covalent radii. For H that is 0.3 Å, so a line's fragment may be named without an H that bridges to the surface.", "scale": "The calculation gives only differences, so each functional is made to match one measured line of each element, which no shift depends on: Si 2p3/2 at 107.1 eV in SiH4 gas (our estimate from the 107.3 eV that Ozaki et al., 2016 give for Si 2p, which we take for the doublet's centre); N 1s at 405.52 eV in NH3 gas (as given by Jana and Herbert, 2023); C 1s at 290.84 eV in CH4 gas (as given by Wang and Chong, 2025); Ru 3d5/2 at 280 eV from the Fermi level in ruthenium (as given by the X-Ray Data Booklet); Al 2p3/2 at 72.7 eV from the Fermi level in aluminium (as given by Preobrajenski et al., 2021).", "known_errors": "Our lab check was on faces of metals, clean and with atoms or small molecules. r²SCAN missed 19 measured shifts of the substrate's own top atoms by 0.07 eV on average, or 20% of their mean size (RPBE by 0.06 eV and PBEsol by 0.06 eV), and by 0.1 at most, and had the right sign in 15 of the 15 of 0.2 eV or more. It missed 34 binding energies by 0.20 eV on average, or 0.05% (RPBE by 0.26 eV and PBEsol by 0.27 eV), and by 0.7 at most. In a change of those from one species or surface to another it missed by 0.29 eV, or 23% of the changes' mean size. That met our own marks. It had no case like this one, with such a species on this sort of substrate, so these values' errors may be larger. The scale of Ru and Al is set in a metallic crystal, and carries over to other materials less well. On such scales r²SCAN's binding energies of gases were off from measurements by -0.1 to +0.1 eV for Sn, -1.2 to -0.3 eV for Ti, -1.1 to -0.3 eV for Cr, +0.3 to +0.4 eV for Fe and +0.2 to +0.9 eV for Co (at most 0.3%), and no other element was tested. A distance between such a line and another element's has that error too, and shifts between like compounds should be surer. On the molecules by which we chose the PAW files, r²SCAN's shifts differed on average from those of all-electron PySCF, whose whole core relaxes, by 0.18 eV for Si (7%; 6 molecules; 0.11 eV in the final-state part alone), 0.04 eV for N (1%; 8 molecules; 0.02 eV in the final-state part alone), 0.05 eV for C (1%; 10 molecules; 0.03 eV in the final-state part alone), 0.34 eV for Ru (5%; 3 molecules; 0.07 eV in the final-state part alone) and 0.15 eV for Al (6%; 6 molecules; 0.09 eV in the final-state part alone). In tests on Al, Cu or Ru, a line moved by 0.02 eV on average and 0.07 at most with the holes twice as far apart, at the same coverage (6 holes, in PBEsol); by 0.01 eV on average and 0.02 at most with a finer k-mesh (6 holes, in PBEsol); by 0.04 eV on average and 0.14 at most with a cutoff of 600 eV and exact projectors (6 holes, in r²SCAN). At the top of a tall species the holes' distance moved one by 0.11 eV. No thicker slab of a metal was tested. No shift of a surface species from a free molecule was checked against measurements, and such a one also has the error of the face's vacuum level. The lines are for this coverage, and include the field of the species in the other cells. In three PBEsol tests outside metals, a quarter of the coverage moved a line by 0.14 to 0.37 eV, or 14 to 27% of the species' change to the vacuum level. A line also depends on its structure: bonds 0.02 Å shorter moved one molecule's Hf 4f by 0.22 eV.", "substrate": {"about": "Its own lines are of a hole in a supercell of 128 atoms of the bulk crystal, at the slab's calculated lattice. The scales' crystals have lattices of their own, so even a pure metal's line can differ a little from the one that sets its scale.", "binding_energy_eV": {"Ru 3d5/2": {"r²SCAN": 278.67, "RPBE": 278.71, "PBEsol": 278.68}, "Al 2p3/2": {"r²SCAN": 71.62, "RPBE": 71.71, "PBEsol": 71.67}}, "clean_face's_work_function_eV": {"r²SCAN": 4.75, "RPBE": 4.58, "PBEsol": 4.8}, "work_function_with_the_species_in_r²SCAN_eV": 3.82}, "lines": [{"line": "Si 2p3/2", "atom": "Si1", "which_is": "Si in C4H12N2Si, bonded to 2 N, and to 2 Ru and Al of the surface", "atoms_like_it_with_itself": 1, "bond_lengths_ang": {"N": [1.73, 1.83], "surface Ru": [2.35, 2.35], "surface Al": [2.62]}, "height_over_the_clean_face's_outermost_heavy_atom_ang": 1.9, "binding_energy_eV": {"r²SCAN": 100.02, "RPBE": 100.05, "PBEsol": 100.06}, "shifts": [{"from": "free SiH2(NMe2)2's Si bonded to 2 H and 2 N", "eV": {"r²SCAN": -1.58, "RPBE": -1.63, "PBEsol": -1.43}, "initial-state_part_in_r²SCAN_eV": 1.4, "final-state_part_in_r²SCAN_eV": -2.98}], "in_r²SCAN": {"bader_charge_without_and_with_the_hole_e": [2.0, 1.19], "species'_gain_of_bader_electrons_with_the_hole": 1.51, "correction_for_the_hole's_images_already_included_eV": -0.01}}, {"line": "N 1s", "atom": "N2", "which_is": "N in C4H12N2Si, bonded to 2 C and Si, and to Al of the surface", "atoms_like_it_with_itself": 1, "bond_lengths_ang": {"C": [1.47, 1.47], "Si": [1.83], "surface Al": [2.18]}, "height_over_the_clean_face's_outermost_heavy_atom_ang": 2.3, "binding_energy_eV": {"r²SCAN": 398.63, "RPBE": 398.66, "PBEsol": 398.77}, "shifts": [{"from": "free SiH2(NMe2)2's N bonded to 2 C and Si", "eV": {"r²SCAN": -0.62, "RPBE": -0.7, "PBEsol": -0.59}, "initial-state_part_in_r²SCAN_eV": 1.88, "final-state_part_in_r²SCAN_eV": -2.5}], "in_r²SCAN": {"bader_charge_without_and_with_the_hole_e": [-1.58, -1.37], "species'_gain_of_bader_electrons_with_the_hole": 0.63, "correction_for_the_hole's_images_already_included_eV": -0.03}}, {"line": "C 1s", "atom": "C3", "which_is": "C in C4H12N2Si, bonded to 3 H and N", "atoms_like_it_with_itself": 4, "bond_lengths_ang": {"H": [1.09, 1.1, 1.1], "N": [1.46]}, "height_over_the_clean_face's_outermost_heavy_atom_ang": 4.0, "doubt": "With a hole in every cell the work function is under 2 eV, so the species probably draws too many electrons. In one such test, putting the holes twice as far apart cut those by 30%, and the line by 0.11 eV. The hole draws much of an electron from the slab, although it lies over 4 Å above the surface. That state may be weak in a spectrum, whose main line would then lie higher.", "binding_energy_eV": {"r²SCAN": 285.81, "RPBE": 285.81, "PBEsol": 285.74}, "shifts": [{"from": "free SiH2(NMe2)2's C bonded to 3 H and N", "eV": {"r²SCAN": -0.7, "RPBE": -0.79, "PBEsol": -0.7}, "initial-state_part_in_r²SCAN_eV": 0.98, "final-state_part_in_r²SCAN_eV": -1.68}], "in_r²SCAN": {"bader_charge_without_and_with_the_hole_e": [0.35, -0.77], "species'_gain_of_bader_electrons_with_the_hole": 0.57, "range_of_the_like_atoms'_initial-state_shifts_from_this_one_eV": [-0.11, 0.23], "correction_for_the_hole's_images_already_included_eV": -0.16}}, {"line": "N 1s", "atom": "N4", "which_is": "N in C4H12N2Si, bonded to 2 C and Si", "atoms_like_it_with_itself": 1, "bond_lengths_ang": {"C": [1.45, 1.46], "Si": [1.73]}, "height_over_the_clean_face's_outermost_heavy_atom_ang": 3.3, "binding_energy_eV": {"r²SCAN": 398.22, "RPBE": 398.25, "PBEsol": 398.35}, "shifts": [{"from": "free SiH2(NMe2)2's N bonded to 2 C and Si", "eV": {"r²SCAN": -1.03, "RPBE": -1.11, "PBEsol": -1.0}, "initial-state_part_in_r²SCAN_eV": 1.19, "final-state_part_in_r²SCAN_eV": -2.22}], "in_r²SCAN": {"bader_charge_without_and_with_the_hole_e": [-1.53, -1.33], "species'_gain_of_bader_electrons_with_the_hole": 0.69, "correction_for_the_hole's_images_already_included_eV": -0.09}}, {"line": "Ru 3d5/2", "atom": "Ru5", "which_is": "surface Ru bonded to H, 6 Al and 4 Ru, and to Si of the species", "atoms_like_it_with_itself": 2, "bond_lengths_ang": {"H": [1.76], "Al": [2.56, 2.59, 2.61, 2.64, 2.65, 2.66], "Ru": [2.89, 3.01, 3.02, 3.02], "species Si": [2.35]}, "height_over_the_clean_face's_outermost_heavy_atom_ang": 0.1, "binding_energy_eV": {"r²SCAN": 278.91, "RPBE": 278.93, "PBEsol": 278.88}, "shifts": [{"from": "the substrate's own line", "eV": {"r²SCAN": 0.24, "RPBE": 0.23, "PBEsol": 0.2}, "initial-state_part_in_r²SCAN_eV": 0.16, "final-state_part_in_r²SCAN_eV": 0.08}], "in_r²SCAN": {"bader_charge_without_and_with_the_hole_e": [-1.75, -1.63], "range_of_the_like_atoms'_initial-state_shifts_from_this_one_eV": [0.0, 0.12], "correction_for_the_hole's_images_already_included_eV": 0.0}}, {"line": "Al 2p3/2", "atom": "Al6", "which_is": "surface Al bonded to 6 Ru and 2 Al, and to N and Si of the species", "atoms_like_it_with_itself": 1, "bond_lengths_ang": {"Ru": [2.57, 2.59, 2.66, 2.66, 2.67, 2.67], "Al": [2.99, 2.99], "species N": [2.18], "species Si": [2.62]}, "height_over_the_clean_face's_outermost_heavy_atom_ang": 0.2, "binding_energy_eV": {"r²SCAN": 72.26, "RPBE": 72.33, "PBEsol": 72.29}, "shifts": [{"from": "the substrate's own line", "eV": {"r²SCAN": 0.64, "RPBE": 0.62, "PBEsol": 0.62}, "initial-state_part_in_r²SCAN_eV": 0.71, "final-state_part_in_r²SCAN_eV": -0.07}], "in_r²SCAN": {"bader_charge_without_and_with_the_hole_e": [1.92, 0.61], "correction_for_the_hole's_images_already_included_eV": 0.0}}, {"line": "Ru 3d5/2", "atom": "Ru7", "which_is": "surface Ru bonded to H, 6 Al and 4 Ru", "atoms_like_it_with_itself": 1, "bond_lengths_ang": {"H": [1.85], "Al": [2.57, 2.58, 2.58, 2.59, 2.59, 2.63], "Ru": [2.89, 3.0, 3.01, 3.03]}, "height_over_the_clean_face's_outermost_heavy_atom_ang": 0.1, "binding_energy_eV": {"r²SCAN": 278.6, "RPBE": 278.64, "PBEsol": 278.61}, "shifts": [{"from": "the substrate's own line", "eV": {"r²SCAN": -0.07, "RPBE": -0.07, "PBEsol": -0.07}, "initial-state_part_in_r²SCAN_eV": 0.06, "final-state_part_in_r²SCAN_eV": -0.13}], "in_r²SCAN": {"bader_charge_without_and_with_the_hole_e": [-1.63, -1.49], "correction_for_the_hole's_images_already_included_eV": 0.0}}], "agreement_of_the_functionals": {"shifts_whose_sign_they_agree_on": 6, "shifts_whose_sign_they_disagree_on": 0, "other_shifts_within_0.1_eV_of_zero_in_one_or_more": 1, "their_mean_span": "0.08 eV, or 12% of the shifts' mean size"}, "clean_face's_top_atoms'_binding_energies_in_r²SCAN_eV": ["Ru bonded to 6 Al and 4 Ru, 0.0 Å deep: 278.53", "Al bonded to 6 Ru and 4 Al, 0.0 Å deep: 71.71", "Al bonded to 8 Ru and 6 Al, 2.1 Å deep: 71.68", "Ru bonded to 8 Al and 6 Ru, 2.1 Å deep: 278.81"], "structure": {"about": "In Å, with z along the outward normal. The atoms with lines are numbered, and the rest of the species and the slab's nearest atoms follow.", "cell_ang": [[11.907, 0.0, 0.0], [-5.954, 8.42, 0.0], [0.0, 0.0, 22.0]], "atoms": ["Si1 0.00 0.00 0.00", "N2 -0.02 -1.78 0.46", "C3 -1.37 1.00 2.15", "N4 -0.10 0.95 1.45", "Ru5 -1.50 0.20 -1.80", "Al6 0.03 -1.98 -1.71", "Ru7 -4.39 0.17 -1.83", "C -1.22 -2.36 1.07", "C 1.15 -2.31 1.18", "H -2.13 -1.90 0.68", "H -1.26 -3.44 0.85", "H -1.21 -2.24 2.16", "H 1.18 -3.40 1.07", "H 2.07 -1.89 0.78", "H 1.08 -2.06 2.25", "C 0.64 2.19 1.59", "H -1.99 1.84 1.79", "H -1.94 0.09 1.99", "H -1.21 1.13 3.22", "H 1.63 2.11 1.14", "H 0.76 2.42 2.66", "H 0.12 3.04 1.12", "H -2.89 -0.18 -0.80", "H 1.85 0.10 -0.14", "Ru 1.53 0.22 -1.77", "Al -2.94 2.31 -1.90", "Ru 1.53 -4.06 -1.92", "Al -5.90 2.25 -1.89", "Al -5.92 -1.90 -1.88", "Al -2.95 -1.97 -1.93", "Al -2.97 0.18 -4.00", "Ru -1.46 -4.09 -1.90", "Al 0.01 2.30 -1.92", "Al -5.91 0.18 -3.98", "Al 0.02 0.18 -3.97", "Ru -1.44 -1.92 -3.95", "Ru 1.49 -1.92 -3.94", "Al 3.01 -1.90 -1.90", "Ru -7.38 0.19 -1.91", "Ru -4.44 -1.93 -3.99", "Ru -1.46 2.29 -3.99", "Ru -4.43 2.29 -3.99", "Al 0.03 -4.04 -3.99", "Al 3.00 2.28 -1.89", "Ru -4.45 -4.03 -1.90"]}, "run_times": ["the ground state of a slab in VASP, in PBEsol and then RPBE and then r²SCAN (85 atoms): 1,116 s on 16 vCPUs (Intel Xeon).", "a core hole of a slab in VASP, in PBEsol and then RPBE and then r²SCAN, 7 runs (85 atoms): 824 to 1,647 s each on 16 vCPUs (AMD EPYC, Intel Xeon)."]}